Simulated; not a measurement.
{"formula": "TaB2", "space_group": "P6/mmm", "property": "relaxed structure and ground state", "method": {"name": "vdW-DF2", "program": "VASP 6.6.1", "in_general": "The crystal is relaxed with density functional theory in VASP, a plane-wave PAW code, using vdW-DF2, a nonlocal van der Waals functional, with spin. DFT starts from a learned potential's guess (PET-MAD or PET-OMat) where that lies near the starting structure, and from the starting structure too where the guess goes far. A few collinear magnetic orders are tried wherever a moment survives, and the relaxation keeps the starting symmetry unless such an order lowers it. All this is at 0 K, for perfectly ordered crystals, without zero-point energy, spin–orbit coupling or a Hubbard U. VASP gives the energies, forces and stresses, and our own optimiser moves the atoms and the cell, with the stress corrected for the finite cutoff."}, "structure": {"cell": {"a": 3.101, "c": 3.457}, "sites": [["Ta", "1a", 0, 0, 0], ["B", "2d", "1/3", "2/3", 0.5]], "relaxed_in": "vdW-DF2", "starting_structure": "a measured one from the Crystallography Open Database", "before_relaxation": {"space_group": "P6/mmm", "cell": {"a": 3.098, "c": 3.24}, "sites": [["Ta", "1a", 0, 0, 0], ["B", "2d", "1/3", "2/3", 0.5]]}}, "values": {"volume_Å3_per_atom": 9.59, "density_g_per_cm3": 11.69, "formation_energy_eV_per_atom": -0.43, "band_gap_eV": 0.0, "magnetic_order": "none"}, "measured": ["Measured at an unlisted temperature: a = 3.098 Å and c = 3.240 Å (Rieger et al., Monatshefte für Chemie - Chemical Monthly, 1965; COD 1510838). The relaxed volume is 6.9% larger."], "notes_on_the_results": {"notes": ["Relaxed TaB₂: space group P6/mmm, 3 atoms in the primitive cell, 9.59 Å³ per atom, 11.69 g/cm³", "Neighbours: Ta has 12 B at 2.49 Å and 8 Ta (6 at 3.10 and 2 at 3.46 Å). B has 3 B at 1.79 Å and 6 Ta at 2.49 Å.", "Formation energy: −0.430 eV per atom, from bcc Ta (space group Im-3m) and α-rhombohedral B (space group R-3m).", "Magnetism: no moments. No lower state came from starting with parallel spins.", "Band gap (vdW-DF2): none, so it is a metal. The density of states at the Fermi level, averaged over about 0.1 eV, is 0.37 per eV per atom."]}, "run_times": {"this_calculation": ["VASP, vdW-DF2 single point, 3 runs (3 atoms, light settings): from 12 s (900 k-points) to 21 s (900 k-points, spin-polarised) on 16 vCPUs (AMD EPYC), summing to 52 s.", "The learned potential PET-OMat, finite-difference Hessian to precondition DFT's relaxation, 2 runs (3 atoms): 7 to 9 s each on 4 vCPUs (AMD EPYC).", "VASP, vdW-DF2 relaxation, 2 runs (3 atoms): 45 s (900 k-points, 5 steps) and 79 s (4,624 k-points, 4 steps) on 16 vCPUs.", "VASP, vdW-DF2 single point with band energies (3 atoms, 1,859 k-points, bands at 288 k-points): 33 s on 16 vCPUs (AMD EPYC).", "Together these used 57 vCPU-minutes."]}}